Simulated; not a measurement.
{"formula": "CuCrTiS4", "space_group": "Pnma", "property": "refractive index and optical absorption", "method": {"name": "r²SCAN by independent particles, moved to HSE06's gap, without excitons, local fields, phonons or spin–orbit coupling", "program": "dft", "known_error": "We have no test on magnets, and in our tests on 54 other crystals with direct gaps over 1.2 eV, it missed the refractive index measured below the gap by 3% on average."}, "notes": ["HSE06 can open a false gap in a magnetic chalcogenide, pnictide or intermetallic compound of V, Cr, Fe, Co or Ni that is really a metal, or make a real gap far too wide: in one of our tests three times the measured one.", "The onsets share the error of HSE06's gap. In our tests on 44 magnetic insulators of 3d metals, HSE06 missed the measured gap, mostly an edge of absorption, by 0.7 eV on average, and was usually too wide.", "The remaining notes are on the crystal's structure and ground state.", "r²SCAN can choose the wrong magnetic order, or give one to a crystal that really has none."], "caution": "Some of these results are doubtful; see the notes after them.", "values": {"refractive_index_at_long_wavelengths": 3.77, "electronic_permittivity": 14.2, "refractive_index_at_589_nm": 3.59, "refractive_index_at_589_nm_by_polarisation": {"along a": 3.68, "along b": 3.44, "along c": 3.65}, "birefringence_at_long_wavelengths": 0.253, "birefringence_at_589_nm": 0.234, "abbe_number": null, "onset_of_direct_absorption_at_1_per_μm_eV": 1.17, "onset_above_band_gap_eV": 0.13, "onset_of_direct_absorption_at_10_per_μm_eV": 1.42, "direct_absorption_at_589_nm_per_μm": 43, "efficiency_of_an_ideal_solar_cell_0.5_μm_thick_by_direct_absorption_percent": 28.8}, "structure": {"cell": {"a": 11.894, "b": 7.087, "c": 5.753}, "sites": [["Cu", "4c", 0.0951, 0.25, 0.4066], ["Cr", "4a", 0, 0, 0], ["Ti", "4c", 0.2489, 0.25, 0.0376], ["S", "4c", 0.0852, 0.25, 0.7892], ["S", "4c", 0.4179, 0.25, 0.2631], ["S", "8d", 0.168, 0.5081, 0.2426]], "relaxed_in": "r²SCAN", "starting_structure": "a calculated one from the Materials Project"}, "ground_state": {"method": "r²SCAN", "program": "dft", "energy_above_hull_meV_per_atom": 59, "magnetic_order": "antiferromagnetic"}, "notes_on_the_results": {"notes": ["Every transition is moved up by 0.54 eV, which makes the least direct gap 1.03 eV, as in HSE06. That is also its band gap.", "The transition across r²SCAN's least direct gap is weak: its Kane energy 2|p|²/m is 0.09 eV, as a mean over polarisations (0.00 along a, 0.00 along b and 0.27 along c). The first transition at that point whose mean Kane energy is 1 eV or more lies 1.26 eV higher.", "The polarisations' onsets lie close together: their spread, from where one reaches 1 per μm to where all do, is 0.07 eV.", "Up to 8 eV, the mean ε₂, smoothed by 0.1 eV, has a peak of 18 at 1.8 eV.", "Light of 589 nm lies above the direct gap, so the index there is the real part of a complex one, which we haven't tested and which can change fast with the wavelength. The mean index doesn't rise from 656 nm to 486, where it is 3.93 and 2.98, so it has no Abbe number.", "Sunlight (AM1.5G) offers 46.4 mA/cm² above the band gap of 1.03 eV, of which a film 500 nm thick on a mirror, with no reflection at its front, absorbs 42.2. With only the radiative loss of a perfect absorber with that gap, a film's efficiency would be 28.8%. That is as uncertain as the absorption near the edge.", "The shift exceeds the gap that it corrects, so the strength of the absorption near the edge is uncertain. Where that absorption is strong, the index is uncertain too, even at long wavelengths. In a magnet one shift for all transitions is crude, and those within an ion's own shell, which colour many such crystals, are missing.", "The remaining notes are on the crystal's structure and ground state.", "The crystal lies 59 meV per atom above another structure of this formula, one from the Materials Project in space group Imma.", "Without a U, the gap in r²SCAN of a compound with moments on an open d shell can be several times too narrow."]}, "run_times": {"this_property": ["HSE06 single point with band energies (56 atoms, 4 k-points, bands at 7 k-points, spin-polarised): 3.9 min on 32 vCPUs (Intel Xeon).", "r²SCAN single point with independent-particle optics (56 atoms, 48 k-points, 24-point k-mesh for the optics, 549 bands, k·p interpolation between the k-points, spin-polarised): 16 min on 16 vCPUs (Intel Xeon).", "r²SCAN single point with independent-particle optics (56 atoms, 48 k-points, 1 k-point for the optics, 146 empty bands, spin-polarised): 5.7 min on 16 vCPUs (Intel Xeon).", "Together these used 7.9 vCPU-hours."]}}